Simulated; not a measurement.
{"formula": "Ti2FeCo3", "space_group": "P-3m1", "property": "orbital make-up of the electronic states", "method": {"name": "r²SCAN, with Löwdin's projections of the states", "program": "our DFT code", "known_error": "In our tests on 61 crystals, our DFT code and VASP agreed within 0.05 eV on a centre and 1 point on a share nine times in ten, but another choice of orbitals often changes a share by 10 to 60% of itself, and typically moves a centre by 0.1 eV, or by 0.3 for an early metal's d and 0.7 for a metal's p."}, "notes": ["Our DFT code projects the states on free atoms' orbitals, made orthogonal by Löwdin's method, and our own script averages over energy, so counts and shares are approximate.", "A shell's centre is the mean energy of the middle 80% of its filled states, over all its element's atoms, and its marks are the means around their 10% and 90% points. Its count includes its share of the bonds, so a formally empty shell has one too.", "Energies are from the Fermi level, and states are counted down to −12 eV, or −17 for Ti 3d. A shell may have gaps between its marks, so its centre is a mean and needn't be a level. Weight in a distant band can pull a mark far out, and the centre too.", "Densities of states are of both spins, and are converged to about 5%, except beside narrow peaks and in dips. Those at the Fermi level are averaged over about 0.1 eV, so beside a steep edge they take in its tail.", "The rest of the states lies in shells that aren't named, such as most elements' outer s, or in no orbital, as between the atoms. Most metals' empty p shells aren't projected on, so their neighbours' counts and shares take in part of that weight.", "The remaining notes are on the crystal's structure and ground state.", "r²SCAN puts the magnetic metals Cr, Fe and Co too low in energy beside many of their compounds, so one that has been made can seem unstable, most of all where that element is among its competing phases.", "r²SCAN can give a metal moments that are too large, or that the real one lacks, and can choose the wrong order."], "structure": {"cell": {"a": 4.156, "c": 5.078}, "sites": [["Ti", "2d", "1/3", "2/3", 0.3238], ["Fe", "1a", 0, 0, 0], ["Co", "1b", 0, 0, 0.5], ["Co", "2d", "1/3", "2/3", 0.8323]], "relaxed_in": "r²SCAN", "starting_structure": "a calculated one from the Alexandria database"}, "values": {"filled_shells": {"Ti 3d": {"electrons_per_atom": 3.0, "centre_eV": -2.4, "lower_mark_eV": -4.5, "upper_mark_eV": -0.5}, "Fe 3d": {"electrons_per_atom": 6.5, "centre_eV": -3.7, "lower_mark_eV": -5.1, "upper_mark_eV": -1.7}, "Co 3d": {"electrons_per_atom": 7.8, "centre_eV": -2.69, "lower_mark_eV": -4.3, "upper_mark_eV": -1.4}}, "states_at_the_fermi_level_per_eV_per_atom": 0.47, "mean_states_per_eV_per_atom_in_ranges_from_the_fermi_level": {"−1.5 to 0 eV": 0.67, "−0.3 to 0 eV": 0.45, "0 to 0.3 eV": 0.49, "0 to 1.5 eV": 1.19}, "shares_at_the_fermi_level_percent": {"Ti 3d": 49, "Co 3d": 19, "Fe 3d": 11, "the rest": 21}, "states_at_the_fermi_level_per_eV_per_atom_of_its_element": {"Ti 3d": 0.69, "Fe 3d": 0.3, "Co 3d": 0.18}}, "ground_state": {"method": "r²SCAN", "program": "our DFT code", "energy_above_hull_meV_per_atom": 20, "magnetic_order": "ferromagnetic"}, "notes_on_the_results": {"notes": ["Within 1.5 eV of the Fermi level the density of states, per eV and atom and averaged over about 0.1 eV, is highest (2.09) at +1.40 eV. Within 1.5 eV of the Fermi level it is lowest (0.36) at −0.70 eV."]}, "run_times": {"this_property": ["Our DFT code, r²SCAN single point with density of states (6 atoms, 700 k-points, 4,212-point k-mesh for the density of states, spin-polarised): 29 s on 16 vCPUs (AMD EPYC)."]}}